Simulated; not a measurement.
{"formula": "LiBaBiSe3", "space_group": "P2_1/m", "property": "effective masses", "method": {"name": "r²SCAN+rVV10 without spin–orbit coupling or phonons, as the bare bands' conductivity masses, averaged over each edge's carriers at 300 K", "program": "The DFT code and BoltzTraP2 26.3.1", "known_error": "Without spin–orbit coupling, masses in compounds of Tl, Pb, Bi, Po or At can be far off, and in our tests on two lead chalcogenides were about four times the measured ones or more."}, "notes": ["A carrier's mass is the harmonic mean over directions.", "The distance to the next band is the least at one k-point, among the states within 0.1 eV of the edge.", "Spin–orbit coupling on its heavy atoms can change the masses markedly.", "Coordinates of k are in the reciprocal axes of the conventional cell.", "The remaining notes are on the crystal's structure and ground state.", "Without spin–orbit coupling, the gap in r²SCAN+rVV10 of a compound of Pb, Bi or Po can be far wider than the real one, as it is in PbTe and Bi₂Te₃.", "With spin–orbit coupling a gap in r²SCAN+rVV10 is usually too narrow, so it needn't be nearer the real one than the gap without."], "caution": "Some of these results are doubtful; see the notes after them.", "values": {"electron_mass_mₑ": 0.33, "electron_masses_by_direction_mₑ": {"along b": 0.15, "along a": 0.45, "normal to the ab plane": 25}, "electron_density_of_states_mass_mₑ": 0.95, "effective_density_of_conduction_states_at_300_K_per_cm3": 2.3e+19, "conduction_bottom_at": "near k = (0.53, 0, −0.24)", "distance_to_the_next_conduction_band_eV": 0.39, "hole_mass_mₑ": 1.6, "hole_masses_by_direction_mₑ": {"at 12° from the normal to the bc plane": 1.2, "along b": 1.5, "at 12° from c": 3.1}, "hole_density_of_states_mass_mₑ": 3.4, "effective_density_of_valence_states_at_300_K_per_cm3": 1.6e+20, "valence_top_at": "near k = (0.53, 0, −0.24)", "distance_to_the_next_valence_band_eV": 0.19}, "structure": {"cell": {"a": 8.87, "b": 4.285, "c": 9.272, "beta": 104.97}, "sites": [["Li", "2e", 0.0881, 0.25, 0.0932], ["Ba", "2e", 0.1967, 0.25, 0.7462], ["Bi", "2e", 0.6735, 0.25, 0.6575], ["Se", "2e", 0.1071, 0.25, 0.3733], ["Se", "2e", 0.5525, 0.25, 0.328], ["Se", "2e", 0.7939, 0.25, 0.9803]], "relaxed_in": "r²SCAN+rVV10", "starting_structure": "a calculated one from the Alexandria database"}, "ground_state": {"method": "r²SCAN+rVV10", "program": "dft", "energy_above_hull_meV_per_atom": 18, "magnetic_order": "none"}, "notes_on_the_results": {"notes": ["HSE06 puts the conduction bottom at zone-boundary point k = (0.5, 0, 0), so the electrons' masses may differ from these.", "HSE06 puts the valence top at zone-boundary point k = (0.5, 0, 0), so the holes' masses may differ from these."]}, "run_times": {"this_property": ["r²SCAN+rVV10 single point with band energies, 6 runs (12 atoms, 30 k-points): from 5 s (bands at 48 k-points) to 45 s (bands at 276 k-points) on 16 vCPUs, summing to 2.9 min.", "r²SCAN+rVV10 single point with band energies (12 atoms, 30 k-points, bands at 2 k-points): 14 s on 4 vCPUs (Intel Xeon).", "BoltzTraP2, band interpolation and Boltzmann transport (12 atoms, 6 bands, 803 irreducible k-points): 23 s on 4 vCPUs (AMD EPYC).", "Together these used 49 vCPU-minutes."]}}